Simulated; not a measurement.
{"material": "amorphous Hf₆₅Ta₂₃La₁₂ oxide", "family": "amorphous high-κ oxides", "design": {"base": "Hf", "second": "La", "second_percent": 12, "third": "Ta", "third_percent": 23, "fourth": null, "fourth_percent": 0, "nitrogen": 0}, "nominal_atomic_percent": {"Hf": 21.28, "La": 3.93, "O": 67.27, "Ta": 7.53}, "method": "One cell of this glass, which learned potentials quenched from the melt and DFT then relaxed. One cell's values scatter about the glass's. Springs kept the hot anions from pairing. So fast a quench leaves more disorder than a real glass has, and the composition may really crystallise or unmix. VASP then calculated the cells in r²SCAN+rVV10 at one k-point, without spin. A cell counts as relaxed if no force is over 0.15 eV/Å. A learned potential proposes how the ions follow a strain or a field, and directions in which it slides are pinned. That can leave one cell's modulus a fifth too high. The moduli are Voigt's averages, an upper bound. Neighbours are counted within 1.32 times the cation's usual distance to its three nearest anions, and their means are over the cations. The mean bond length averages each kind of bond's median. The formation energy is from the elements' crystals and molecules, whose runs had their own cutoff and k-meshes, with no correction. The electrons' responses are plain r²SCAN's. The spectrum is of independent electrons on a finer mesh, with the empty bands raised by HSE06's shift. Tauc's line is fitted where α is 30,000 to 200,000 per cm, and no gap is given where it ends well below the cells' lowest transitions. The index is at 633 nm, from ε∞ in a finite field, with that spectrum's dispersion.", "check_against_measurements": {"summary": "Against measurements on dense films and bulk glasses of oxides and oxynitrides, this method's mean error, and its root-mean-square error in a change, were: density 1% low and 5% (45 cases); Young's modulus 18% low and 21% (29 cases); index 1% high and 3% (34 cases); dielectric constant κ 3% low and 37% (76 cases); Tauc gap 13% low and 23% (31 cases, and 1 with no value). Over amorphous materials of all sorts, they were 1% high and 2% for 50 bond lengths, and 1% high and 13% for 53 coordination numbers. No formation energy or thermal conductivity was compared.", "properties": {"density": {"bar": "met", "least_change_taken_as_resolved": "12%"}, "Young's modulus": {"bar": "missed, with an error in a change of 21% (23% among films), against a bar of 11% and 64% for predicting no change", "least_change_taken_as_resolved": "26%"}, "refractive index": {"bar": "missed, with an error in a change of 4.1% among films, against a bar of 3.5% and 19% for predicting no change", "least_change_taken_as_resolved": "7%"}, "dielectric constant κ": {"bar": "missed, with an error in a change of 37% (45% among films), against a bar of 15% and 90% for predicting no change", "least_change_taken_as_resolved": "57%"}, "Tauc gap": {"bar": "missed, with an error in a change of 23%, against a bar of 9% and 39% for predicting no change", "least_change_taken_as_resolved": "26%"}, "mean bond length": {"bar": "missed, with an error in a change of 2.7% among films, against a bar of 2% and 22% for predicting no change", "least_change_taken_as_resolved": "4%"}, "mean coordination number": {"bar": "missed, with an error in a change of 13% (15% among films), against a bar of 10% and 69% for predicting no change", "least_change_taken_as_resolved": "17%"}}}, "atoms_in_the_cell": {"Hf": 21, "La": 4, "O": 68, "Ta": 8}, "density_g_per_cm3": 8.306, "youngs_modulus_gpa": 129.253, "mean_coordination": 6.424, "mean_bond_length_angstrom": 2.129, "formation_energy_ev_per_atom": -3.568, "static_dielectric_constant": 17.534, "refractive_index": 2.049, "tauc_gap_ev": 5.016, "bulk_modulus_gpa": 108.082, "shear_modulus_gpa": 49.686, "electronic_dielectric_constant": 4.068, "hse06_gap_between_levels_at_gamma_ev": 5.004, "failures": [], "structure_from_the_learned_potential": {"cubic_cell_side_angstrom": 11.132, "positions_angstrom": {"Hf": [[5.486, 9.456, 10.549], [10.555, 8.542, 5.44], [5.011, 7.933, 5.762], [7.939, 0.133, 9.442], [7.751, 8.308, 7.638], [6.15, 5.028, 6.235], [2.307, 8.395, 3.806], [4.775, 10.078, 2.676], [9.484, 6.432, 10.75], [2.382, 5.68, 6.677], [5.503, 1.966, 5.01], [6.586, 5.842, 9.35], [2.55, 8.661, 7.94], [3.806, 5.075, 3.799], [8.082, 2.796, 6.873], [4.26, 1.59, 10.619], [4.814, 10.925, 7.905], [8.58, 3.755, 3.74], [6.534, 4.461, 1.252], [6.935, 1.161, 1.318], [9.793, 5.4, 7.326]], "La": [[1.581, 2.042, 8.859], [2.002, 9.856, 0.406], [0.59, 3.344, 4.91], [7.558, 10.569, 4.677]], "O": [[0.444, 5.53, 6.382], [2.258, 4.307, 8.209], [1.175, 1.536, 6.437], [6.81, 8.948, 5.99], [9.359, 7.316, 6.667], [6.416, 6.697, 4.579], [7.393, 9.993, 0.243], [9.933, 2.162, 3.373], [5.083, 0.012, 0.889], [0.622, 11.079, 9.049], [1.363, 8.611, 9.595], [8.783, 7.883, 1.468], [4.347, 8.69, 1.065], [8.015, 4.642, 5.467], [1.837, 4.931, 2.936], [7.722, 2.051, 4.959], [2.638, 7.687, 5.916], [5.882, 0.614, 3.352], [8.363, 1.208, 7.901], [8.619, 11.078, 2.294], [10.333, 4.873, 3.69], [10.354, 5.616, 9.177], [5.816, 0.521, 9.641], [7.794, 4.617, 7.986], [3.226, 3.368, 10.357], [7.871, 5.355, 2.719], [6.385, 6.774, 7.343], [6.311, 6.733, 1.553], [2.755, 10.04, 2.648], [4.543, 8.88, 7.41], [9.683, 10.668, 10.402], [6.504, 8.995, 2.997], [4.225, 9.285, 4.506], [4.997, 4.917, 8.316], [0.434, 7.316, 4.29], [2.645, 4.202, 5.278], [6.02, 3.049, 6.703], [8.001, 1.492, 10.891], [6.63, 9.66, 8.745], [3.756, 6.993, 3.038], [8.101, 7.231, 9.345], [7.489, 2.891, 2.261], [2.983, 6.215, 11.02], [9.958, 10.559, 4.752], [5.803, 0.401, 6.293], [5.262, 5.125, 10.788], [10.011, 3.426, 6.734], [2.471, 0.896, 11.06], [4.345, 5.932, 5.714], [10.707, 5.699, 1.032], [4.614, 4.88, 1.969], [1.061, 1.038, 3.788], [3.759, 9.819, 9.582], [5.394, 3.912, 4.375], [0.441, 8.847, 7.27], [10.227, 8.396, 10.666], [5.623, 2.608, 0.654], [10.926, 10.321, 1.75], [2.941, 6.712, 8.372], [1.361, 7.681, 2.067], [3.585, 1.288, 4.849], [7.843, 5.152, 10.929], [5.457, 7.467, 10.279], [3.739, 1.412, 8.582], [8.881, 8.172, 4.146], [1.206, 9.771, 4.873], [9.174, 9.732, 8.017], [2.835, 10.598, 6.989]], "Ta": [[9.192, 9.64, 0.866], [10.842, 9.509, 9.029], [0.42, 6.077, 2.633], [10.521, 0.385, 3.235], [7.489, 7.309, 3.143], [4.479, 6.702, 0.982], [3.512, 5.043, 9.533], [2.119, 0.303, 5.447]]}}, "structure_relaxed_by_dft": {"cubic_cell_side_angstrom": 11.099, "positions_angstrom": {"Hf": [[5.474, 9.434, 10.533], [10.517, 8.535, 5.408], [4.998, 7.911, 5.734], [7.92, 0.111, 9.423], [7.719, 8.276, 7.618], [6.129, 5.016, 6.227], [2.284, 8.369, 3.794], [4.746, 10.084, 2.686], [9.454, 6.384, 10.69], [2.383, 5.642, 6.654], [5.489, 1.973, 4.992], [6.557, 5.82, 9.331], [2.537, 8.628, 7.895], [3.81, 5.058, 3.795], [8.045, 2.783, 6.88], [4.25, 1.585, 10.583], [4.806, 10.882, 7.882], [8.538, 3.745, 3.751], [6.515, 4.439, 1.248], [6.93, 1.158, 1.307], [9.742, 5.377, 7.225]], "La": [[1.563, 2.041, 8.87], [2.007, 9.805, 0.4], [0.6, 3.326, 4.87], [7.537, 10.552, 4.663]], "O": [[0.447, 5.502, 6.337], [2.229, 4.291, 8.192], [1.225, 1.549, 6.427], [6.78, 8.937, 5.978], [9.322, 7.308, 6.641], [6.389, 6.692, 4.566], [7.373, 9.966, 0.254], [9.903, 2.176, 3.372], [5.062, 0.029, 0.885], [0.619, 11.037, 9.0], [1.361, 8.567, 9.561], [8.773, 7.823, 1.478], [4.333, 8.684, 1.086], [8.015, 4.664, 5.496], [1.839, 4.908, 2.941], [7.693, 2.058, 4.954], [2.613, 7.654, 5.899], [5.884, 0.633, 3.329], [8.362, 1.196, 7.893], [8.609, 11.053, 2.286], [10.287, 4.872, 3.664], [10.293, 5.605, 9.093], [5.815, 0.521, 9.618], [7.763, 4.592, 7.982], [3.203, 3.355, 10.341], [7.825, 5.343, 2.734], [6.354, 6.757, 7.331], [6.296, 6.728, 1.539], [2.724, 10.028, 2.654], [4.529, 8.841, 7.39], [9.67, 10.612, 10.382], [6.463, 8.986, 2.986], [4.187, 9.267, 4.498], [4.976, 4.892, 8.292], [0.417, 7.297, 4.257], [2.674, 4.157, 5.276], [5.985, 3.039, 6.692], [8.022, 1.482, 10.858], [6.59, 9.622, 8.723], [3.747, 6.974, 3.055], [8.052, 7.23, 9.346], [7.483, 2.882, 2.249], [2.954, 6.202, 11.007], [9.924, 10.565, 4.757], [5.798, 0.405, 6.268], [5.223, 5.116, 10.76], [9.97, 3.394, 6.656], [2.452, 0.892, 11.019], [4.328, 5.914, 5.699], [10.695, 5.648, 0.989], [4.608, 4.866, 1.969], [1.062, 1.042, 3.794], [3.752, 9.798, 9.553], [5.428, 3.919, 4.354], [0.424, 8.802, 7.244], [10.193, 8.345, 10.634], [5.638, 2.615, 0.61], [10.905, 10.256, 1.757], [2.938, 6.688, 8.352], [1.376, 7.651, 2.047], [3.595, 1.276, 4.781], [7.814, 5.12, 10.891], [5.419, 7.444, 10.261], [3.736, 1.408, 8.563], [8.846, 8.188, 4.132], [1.179, 9.736, 4.87], [9.124, 9.707, 8.005], [2.844, 10.553, 6.958]], "Ta": [[9.187, 9.593, 0.874], [10.81, 9.461, 9.0], [0.416, 6.048, 2.606], [10.48, 0.391, 3.218], [7.462, 7.295, 3.116], [4.456, 6.688, 0.984], [3.487, 5.034, 9.514], [2.129, 0.302, 5.412]]}}, "run_times": ["melt and quench on the learned potential PET-MAD-S 1.6 (with VASP's single points, to correct its pressure), 6 runs (98 to 104 atoms): 7,939 to 8,351 s each on 4 vCPUs (AMD EPYC).", "r²SCAN+rVV10 relaxation in VASP, 6 runs (98 to 104 atoms): 588 to 3,905 s each on 16 vCPUs (AMD EPYC).", "r²SCAN response to a field in VASP, 4 runs (101 to 104 atoms): 2,505 to 4,521 s each on 16 vCPUs (AMD EPYC).", "r²SCAN+rVV10 force constants in VASP, 4 runs (101 to 104 atoms): 1,233 to 3,541 s each on 16 vCPUs (AMD EPYC).", "r²SCAN+rVV10 elastic constants in VASP, 6 runs (98 to 104 atoms): 1,085 to 4,345 s each on 16 vCPUs (AMD EPYC, Intel Xeon).", "HSE06 levels in VASP, 4 runs (101 to 104 atoms): 468 to 627 s each on 16 vCPUs (AMD EPYC).", "r²SCAN optical spectrum in VASP, 4 runs (101 to 104 atoms): 1,220 to 2,532 s each on 16 vCPUs (AMD EPYC)."]}